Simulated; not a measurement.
{"formula": "SrZnPF", "space_group": "P4/nmm", "property": "elastic stiffness", "method": {"name": "r²SCAN, from the stresses under strains of about 1% with the atoms relaxed, at 0 K", "program": "dft", "known_error": "In our tests of r²SCAN on semiconductors and insulators without moments, the bulk modulus was typically 6% from the measured one (167 crystals), and the shear modulus 4%, mostly too high (57)."}, "notes": ["The constants are the independent ones, in Voigt's notation, with x along a and y in the plane of a and b.", "The first three moduli are a polycrystal's, as Hill's means of Reuss's and Voigt's bounds, and they give the sound speeds and the Debye temperature. The hydrostatic bulk modulus is a single crystal's, in the limit of zero pressure. The minimum conductivity is Cahill's estimate of what vibrations alone would carry in the same solid fully disordered, at high temperature, and isn't the crystal's.", "An elastically stable crystal can still have unstable vibrations.", "The remaining notes are on the crystal's structure and ground state.", "The gap in r²SCAN is typically 20 to 30% too narrow, by our tests."], "values": {"bulk_modulus_GPa": 65.5, "shear_modulus_GPa": 38.2, "young_modulus_GPa": 95.9, "poisson_ratio": 0.26, "elastically_stable": true, "elastic_constants_GPa": {"C11": 144, "C12": 26.1, "C13": 40.0, "C33": 95.1, "C44": 38.1, "C66": 28.4}, "density_g_per_cm3": 4.64, "hydrostatic_bulk_modulus_GPa": 64.8, "bulk_modulus_bounds_GPa": [64.8, 66.1], "shear_modulus_bounds_GPa": [37.0, 39.4], "universal_anisotropy_index": 0.35, "bulk_over_shear_modulus": 1.71, "young_moduli_along_x_y_z_GPa": [126, 126, 76.3], "linear_compressibilities_along_x_y_z_per_TPa": [4.25, 4.25, 6.94], "longitudinal_sound_speed_km_per_s": 5.01, "transverse_sound_speed_km_per_s": 2.87, "mean_sound_speed_km_per_s": 3.19, "debye_temperature_K": 361, "minimum_lattice_thermal_conductivity_W_per_m_K": 0.87}, "structure": {"origin_choice": 2, "cell": {"a": 4.014, "c": 9.014}, "sites": [["Sr", "2c", 0.25, 0.25, 0.3411], ["Zn", "2a", 0.75, 0.25, 0], ["P", "2c", 0.25, 0.25, 0.8394], ["F", "2b", 0.75, 0.25, 0.5]], "relaxed_in": "r²SCAN", "starting_structure": "a measured one from the Crystallography Open Database"}, "ground_state": {"method": "r²SCAN", "program": "dft", "energy_above_hull_meV_per_atom": 0, "magnetic_order": "none"}, "run_times": {"this_property": ["r²SCAN relaxation in a fixed cell for the elastic constants, 2 runs (8 atoms, 128 k-points, 5 steps): 12 to 24 s each on 16 vCPUs (AMD EPYC).", "r²SCAN relaxation in a fixed cell for the elastic constants, 2 runs (8 atoms, 128 k-points): 17 s (4 steps) and 19 s (5 steps) on 4 vCPUs (AMD EPYC).", "Together these used 12 vCPU-minutes."]}}